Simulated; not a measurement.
{"series": "Loss of OH from In(OH)ₙ as a radical, in the gas", "what_changes": "the number of ligands, n", "about": "These values are gathered from the members' own records, and the series may have further members that aren't given here. A pair of members is compared in the methods that have both. The methods disagree on it if two put it in opposite orders, each by more than any stated margin, and it's otherwise too close to tell if one is within that margin. Signs are counted likewise. A percentage is null where the mean size is within the margin. Agreement between methods doesn't show that they're right.", "quantities": [{"quantity": "the reaction's enthalpy at 298 K, in kJ/mol", "methods_and_checks": ["Single points, in Gaussian bases, on PBE0-D3(BJ) structures, with shared vibrational and spin–orbit terms. CCSD(T) is in a triple-zeta basis, with MP2's correction to quadruple zeta. A member may never have been made. The check that follows covers only the members that are marked as within it. On 36 measured main-group bond enthalpies (nearly all to H, halogens or alkyls, and none of them to Ga or In), ωB97M-V is off by a mean of 10 kJ/mol (3.1%), and passes the marks that were set beforehand."], "members": [{"member": "In(OH)3", "ωB97M-V": 345.8, "PBE0-D3(BJ)": 329.1, "r²SCAN-D4": 326.3, "ωB97M(2)": 350.6, "CCSD(T)": 349.4}, {"member": "In(OH)2", "ωB97M-V": 172.7, "PBE0-D3(BJ)": 173.2, "r²SCAN-D4": 187.4, "ωB97M(2)": 174.6, "CCSD(T)": 162.0}, {"member": "In(OH)", "note": "In has a degenerate ground state, whose spin–orbit lowering (about 19 kJ/mol to first order) is treated only roughly, and may be missed in part or wholly. Every method shares that error.", "ωB97M-V": 389.9, "PBE0-D3(BJ)": 379.3, "r²SCAN-D4": 387.2, "ωB97M(2)": 396.4, "CCSD(T)": 390.7}], "agreement": {"margin": 4.0, "all methods": {"on_each_member's_sign": {"agree": 3, "disagree": 0}, "on_each_pair's_order": {"agree": 3, "disagree": 0}}, "PBE0-D3(BJ) against ωB97M-V": {"on_each_member's_sign": {"agree": 3, "disagree": 0}, "on_each_pair's_order": {"agree": 3, "disagree": 0}, "mean_difference": -8.93, "mean_absolute_difference_as_percent_of_the_mean_size": 3.1, "mean_absolute_difference_in_changes_between_members_as_percent_of_their_mean_size": 7.9}, "r²SCAN-D4 against ωB97M-V": {"on_each_member's_sign": {"agree": 3, "disagree": 0}, "on_each_pair's_order": {"agree": 3, "disagree": 0}, "mean_difference": -2.5, "mean_absolute_difference_as_percent_of_the_mean_size": 4.1, "mean_absolute_difference_in_changes_between_members_as_percent_of_their_mean_size": 15.7}, "ωB97M(2) against ωB97M-V": {"on_each_member's_sign": {"agree": 3, "disagree": 0}, "on_each_pair's_order": {"agree": 3, "disagree": 0}, "mean_difference": 4.4, "mean_absolute_difference_as_percent_of_the_mean_size": 1.5, "mean_absolute_difference_in_changes_between_members_as_percent_of_their_mean_size": 2.1}, "CCSD(T) against ωB97M-V": {"on_each_member's_sign": {"agree": 3, "disagree": 0}, "on_each_pair's_order": {"agree": 3, "disagree": 0}, "mean_difference": -2.1, "mean_absolute_difference_as_percent_of_the_mean_size": 1.7, "mean_absolute_difference_in_changes_between_members_as_percent_of_their_mean_size": 6.6}}}, {"quantity": "the length of the bond that breaks, in Å", "methods_and_checks": ["Relaxed in PBE0-D3(BJ), in the DFT code. On 33 measured gas-phase bond lengths, PBE0-D3(BJ) is off by a mean of 0.009 Å (0.5%), and passes the marks that were set beforehand."], "members": [{"member": "In(OH)3", "PBE0-D3(BJ)": 1.974}, {"member": "In(OH)2", "PBE0-D3(BJ)": 2.004}, {"member": "In(OH)", "PBE0-D3(BJ)": 2.022}]}]}